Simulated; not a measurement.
{"material": "amorphous Si₆₃Ba₃₇ oxynitride with 51% N", "family": "silicate glasses and oxynitrides", "design": {"base": "Si", "second": "Ba", "second_percent": 37, "third": null, "third_percent": 0, "fourth": null, "fourth_percent": 0, "nitrogen": 51}, "nominal_atomic_percent": {"Ba": 16.1, "N": 28.81, "O": 27.68, "Si": 27.41}, "method": "One cell of this glass, which learned potentials quenched from the melt and DFT then relaxed. One cell's values scatter about the glass's. Springs kept the hot anions from pairing. So fast a quench leaves more disorder than a real glass has, and the composition may really crystallise or unmix. VASP then calculated the cells in r²SCAN+rVV10 at one k-point, without spin. A cell counts as relaxed if no force is over 0.15 eV/Å. A learned potential proposes how the ions follow a strain or a field, and directions in which it slides are pinned. That can leave one cell's modulus a fifth too high. The moduli are Voigt's averages, an upper bound. Neighbours are counted within 1.32 times the cation's usual distance to its three nearest anions, and their means are over the cations. The mean bond length averages each kind of bond's median. The formation energy is from the elements' crystals and molecules, whose runs had their own cutoff and k-meshes, with no correction. The electrons' responses are plain r²SCAN's. The spectrum is of independent electrons on a finer mesh, with the empty bands raised by HSE06's shift. Tauc's line is fitted where α is 30,000 to 200,000 per cm, and no gap is given where it ends well below the cells' lowest transitions. The index is at 633 nm, from ε∞ in a finite field, with that spectrum's dispersion.", "check_against_measurements": {"summary": "Against measurements on dense films and bulk glasses of oxides and oxynitrides, this method's mean error, and its root-mean-square error in a change, were: density 1% low and 5% (45 cases); Young's modulus 18% low and 21% (29 cases); index 1% high and 3% (34 cases); dielectric constant κ 3% low and 37% (76 cases); Tauc gap 13% low and 23% (31 cases, and 1 with no value). Over amorphous materials of all sorts, they were 1% high and 2% for 50 bond lengths, and 1% high and 13% for 53 coordination numbers. No formation energy or thermal conductivity was compared.", "properties": {"density": {"bar": "met", "least_change_taken_as_resolved": "12%"}, "Young's modulus": {"bar": "missed, with an error in a change of 21% (23% among films), against a bar of 11% and 64% for predicting no change", "least_change_taken_as_resolved": "26%"}, "refractive index": {"bar": "missed, with an error in a change of 4.1% among films, against a bar of 3.5% and 19% for predicting no change", "least_change_taken_as_resolved": "7%"}, "dielectric constant κ": {"bar": "missed, with an error in a change of 37% (45% among films), against a bar of 15% and 90% for predicting no change", "least_change_taken_as_resolved": "45%"}, "Tauc gap": {"bar": "missed, with an error in a change of 23%, against a bar of 9% and 39% for predicting no change", "least_change_taken_as_resolved": "26%"}, "mean bond length": {"bar": "missed, with an error in a change of 2.7% among films, against a bar of 2% and 22% for predicting no change", "least_change_taken_as_resolved": "4%"}, "mean coordination number": {"bar": "missed, with an error in a change of 13% (15% among films), against a bar of 10% and 69% for predicting no change", "least_change_taken_as_resolved": "17%"}}}, "atoms_in_the_cell": {"Ba": 17, "N": 30, "O": 28, "Si": 28}, "density_g_per_cm3": 4.114, "youngs_modulus_gpa": 89.696, "mean_coordination": 5.2, "mean_bond_length_angstrom": 2.301, "formation_energy_ev_per_atom": -2.143, "static_dielectric_constant": 11.507, "refractive_index": 1.862, "tauc_gap_ev": 4.153, "bulk_modulus_gpa": 65.208, "shear_modulus_gpa": 35.293, "electronic_dielectric_constant": 3.365, "hse06_gap_between_levels_at_gamma_ev": 3.736, "failures": [], "structure_from_the_learned_potential": {"cubic_cell_side_angstrom": 11.73, "positions_angstrom": {"Ba": [[4.844, 2.578, 10.986], [8.702, 3.656, 9.706], [8.778, 4.796, 5.698], [11.29, 7.005, 2.278], [11.42, 6.283, 9.616], [6.292, 11.25, 2.048], [7.313, 7.664, 3.056], [3.845, 5.455, 5.824], [3.024, 8.415, 3.043], [5.547, 11.27, 8.235], [5.298, 6.759, 9.839], [4.767, 2.029, 4.863], [11.455, 9.966, 11.242], [1.815, 10.816, 6.156], [9.767, 11.136, 7.847], [11.631, 7.952, 6.329], [1.602, 0.643, 2.069]], "N": [[6.591, 5.335, 2.114], [8.631, 3.662, 0.935], [7.072, 8.819, 9.042], [3.27, 1.104, 8.806], [2.961, 10.576, 10.517], [0.332, 3.439, 5.599], [6.58, 11.58, 4.982], [8.614, 6.629, 9.844], [10.065, 1.223, 10.261], [10.835, 1.825, 1.173], [5.971, 2.582, 1.804], [4.226, 4.376, 3.288], [1.133, 10.723, 8.781], [7.375, 2.564, 4.902], [5.096, 7.372, 7.117], [1.23, 1.334, 10.649], [7.405, 1.467, 11.432], [2.288, 2.526, 3.693], [4.511, 10.05, 6.123], [1.466, 8.119, 10.009], [0.226, 3.603, 10.914], [0.504, 0.769, 4.643], [1.741, 5.355, 3.867], [3.757, 8.082, 11.693], [8.402, 1.321, 2.391], [11.286, 4.619, 1.537], [1.385, 3.095, 8.258], [9.348, 1.054, 5.045], [10.609, 11.242, 2.935], [10.668, 10.338, 5.42]], "O": [[2.644, 8.065, 5.99], [8.525, 6.364, 0.815], [9.639, 8.636, 3.353], [0.995, 5.467, 6.72], [7.885, 6.95, 7.267], [5.675, 10.084, 11.102], [10.952, 5.951, 4.853], [9.731, 3.334, 3.385], [7.653, 0.919, 7.305], [2.877, 3.808, 10.373], [6.651, 6.276, 5.158], [3.427, 9.081, 8.327], [6.707, 4.736, 11.138], [3.887, 10.592, 1.333], [1.448, 6.059, 0.046], [1.319, 8.506, 1.011], [10.598, 4.281, 7.869], [2.183, 3.916, 1.411], [9.828, 8.506, 8.256], [5.49, 9.452, 3.621], [2.368, 1.651, 6.231], [4.104, 3.252, 7.247], [0.549, 9.067, 3.745], [6.962, 8.881, 5.694], [8.076, 10.962, 10.134], [10.392, 7.809, 11.542], [7.865, 8.708, 11.676], [9.287, 11.337, 0.577]], "Si": [[7.545, 5.033, 0.783], [0.904, 4.543, 0.573], [10.175, 3.448, 1.758], [10.71, 0.133, 4.647], [2.12, 0.16, 9.651], [0.571, 5.073, 5.016], [5.877, 10.044, 5.115], [8.866, 7.384, 11.319], [7.657, 0.974, 5.682], [6.578, 7.397, 6.324], [5.582, 4.097, 2.437], [3.955, 8.588, 6.819], [8.7, 0.503, 11.001], [2.207, 9.474, 9.352], [4.016, 9.791, 11.654], [11.335, 1.907, 11.175], [2.072, 7.675, 11.555], [7.154, 9.608, 10.487], [2.565, 4.077, 3.06], [10.757, 9.682, 3.814], [2.873, 2.317, 7.682], [8.678, 2.159, 3.899], [8.393, 7.799, 8.615], [9.829, 0.508, 1.836], [7.55, 2.295, 1.173], [0.324, 3.969, 7.245], [1.298, 2.162, 4.994], [1.57, 3.0, 9.979]]}}, "structure_relaxed_by_dft": {"cubic_cell_side_angstrom": 11.721, "positions_angstrom": {"Ba": [[4.839, 2.524, 10.974], [8.597, 3.485, 9.494], [8.79, 4.804, 5.704], [11.277, 7.004, 2.268], [11.337, 6.262, 9.648], [6.382, 11.133, 1.844], [7.308, 7.638, 3.06], [3.825, 5.412, 5.82], [3.042, 8.438, 3.086], [5.616, 11.356, 8.154], [5.321, 6.743, 9.821], [4.786, 1.931, 4.765], [11.515, 9.995, 11.35], [1.841, 10.829, 6.197], [9.796, 11.078, 7.869], [11.67, 7.952, 6.319], [1.566, 0.67, 2.104]], "N": [[6.524, 5.351, 2.006], [8.601, 3.643, 0.926], [7.073, 8.839, 8.961], [3.245, 1.055, 8.76], [2.912, 10.542, 10.488], [0.329, 3.442, 5.592], [6.646, 11.612, 5.448], [8.571, 6.644, 9.844], [10.052, 1.211, 10.262], [10.812, 1.823, 1.175], [5.953, 2.573, 1.819], [4.216, 4.369, 3.292], [1.061, 10.703, 8.784], [7.364, 2.596, 4.922], [5.064, 7.344, 7.108], [1.224, 1.327, 10.627], [7.381, 1.413, 11.453], [2.276, 2.525, 3.684], [4.519, 10.031, 6.118], [1.419, 8.098, 10.03], [0.238, 3.598, 10.897], [0.51, 0.763, 4.674], [1.734, 5.35, 3.845], [3.753, 8.078, 11.65], [8.373, 1.304, 2.416], [11.26, 4.616, 1.516], [1.428, 3.104, 8.238], [9.361, 1.106, 5.093], [10.588, 11.256, 2.963], [10.647, 10.334, 5.429]], "O": [[2.668, 8.04, 5.875], [8.514, 6.343, 0.798], [9.626, 8.642, 3.348], [1.014, 5.472, 6.701], [7.819, 6.861, 7.286], [5.64, 10.097, 11.018], [10.939, 5.958, 4.843], [9.698, 3.334, 3.374], [7.83, 1.294, 7.489], [2.906, 3.786, 10.358], [6.613, 6.246, 5.128], [3.302, 9.044, 8.245], [6.701, 4.668, 11.053], [3.915, 10.591, 1.299], [1.446, 6.045, 0.06], [1.347, 8.477, 1.045], [10.619, 4.279, 7.882], [2.173, 3.886, 1.403], [9.815, 8.432, 8.171], [5.643, 9.632, 3.647], [2.394, 1.671, 6.204], [4.186, 3.19, 7.238], [0.548, 9.082, 3.737], [6.974, 8.829, 5.708], [8.08, 10.938, 10.126], [10.328, 7.889, 11.55], [7.751, 8.684, 11.655], [9.272, 11.314, 0.597]], "Si": [[7.53, 5.007, 0.712], [0.897, 4.53, 0.566], [10.143, 3.451, 1.747], [10.698, 0.15, 4.681], [2.092, 0.14, 9.628], [0.567, 5.071, 4.997], [5.955, 10.083, 5.207], [8.818, 7.402, 11.314], [7.729, 1.132, 5.862], [6.548, 7.349, 6.32], [5.549, 4.109, 2.402], [3.939, 8.565, 6.775], [8.696, 0.485, 11.0], [2.141, 9.439, 9.331], [3.993, 9.781, 11.6], [11.323, 1.917, 11.162], [2.075, 7.651, 11.552], [7.122, 9.595, 10.423], [2.558, 4.072, 3.046], [10.742, 9.691, 3.823], [2.906, 2.304, 7.664], [8.653, 2.155, 3.915], [8.37, 7.772, 8.582], [9.809, 0.516, 1.853], [7.53, 2.283, 1.184], [0.351, 3.975, 7.237], [1.298, 2.168, 4.992], [1.583, 2.996, 9.965]]}}, "run_times": ["melt and quench on the learned potential PET-MAD-S 1.6 (with VASP's single points, to correct its pressure), 6 runs (97 to 103 atoms): 4,763 to 7,228 s each on 4 vCPUs (AMD EPYC, Intel Xeon).", "r²SCAN+rVV10 relaxation in VASP, 6 runs (97 to 103 atoms): 322 to 1,821 s each on 16 vCPUs (AMD EPYC, Intel Xeon).", "r²SCAN response to a field in VASP, 4 runs (97 to 103 atoms): 1,159 to 1,853 s each on 16 vCPUs (AMD EPYC, Intel Xeon).", "r²SCAN+rVV10 force constants in VASP, 4 runs (97 to 103 atoms): 706 to 917 s each on 16 vCPUs (AMD EPYC).", "r²SCAN+rVV10 elastic constants in VASP, 6 runs (97 to 103 atoms): 616 to 1,495 s each on 16 vCPUs (AMD EPYC, Intel Xeon).", "HSE06 levels in VASP, 4 runs (97 to 103 atoms): 185 to 476 s each on 16 vCPUs (AMD EPYC, Intel Xeon).", "r²SCAN optical spectrum in VASP, 4 runs (97 to 103 atoms): 440 to 859 s each on 16 vCPUs (AMD EPYC, Intel Xeon)."]}